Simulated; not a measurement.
{"formula": "CuInS2", "space_group": "I-42d", "property": "a U for most anions' p and metals' d shells, and the gap", "method": {"name": "ACBN0, starting from the crystal as relaxed in r²SCAN", "program": "Octopus 16.4; Quantum ESPRESSO 7.5", "run_in": "PBEsol+U by ACBN0", "as_run": ["Octopus calculated a U, less its J, for each shell below, from its own orbitals and occupations by ACBN0, self-consistently in PBEsol, without spin or spin–orbit coupling and with no atom moved."], "by_quantity": ["band gap: PBEsol with ACBN0's U's"], "in_general": "ACBN0 gives most anions' p shells and most metals' filled or filling d shells a U, from their Hartree–Fock energy, self-consistently in PBEsol without spin–orbit coupling. Its orbitals aren't orthogonalised, which can change gaps by 1 eV. A magnet starts from its ground state's order, and its orbitals' states aren't searched. On 67 crystals, four magnetic, our tests missed measured gaps by 0.5 eV on average, and by up to 2.4. Octopus calculates the U's and the bands, and Quantum ESPRESSO checks the gap with the same U's. Our own scripts read the gaps from them."}, "notes": ["Octopus calculated a U, less its J, for each shell below, from its own orbitals and occupations by ACBN0, self-consistently in PBEsol, without spin or spin–orbit coupling and with no atom moved.", "Hubbard U: Cu 3d 5.24, In 4d 15.95 and S 3p 3.04 eV. No other shell gets one. A state counts towards a U by its share on that shell, so the U is smaller, often by half, where the shell's band mixes with another.", "The band edges were sought on the k-mesh, and at the ground state's own edges and nearest valleys."], "structure": {"cell": {"a": 5.521, "c": 11.132}, "sites": [["Cu", "4a", 0, 0, 0], ["In", "4b", 0, 0, 0.5], ["S", "8d", 0.2217, 0.25, 0.125]], "relaxed_in": "r²SCAN", "starting_structure": "a measured one from the Crystallography Open Database"}, "values": {"band_gap_by_ACBN0_in_eV": 0.85, "mean_U_of_the_most_electronegative_anion's_p_shell_by_ACBN0_in_eV": 3.0}, "notes_on_the_results": {"notes": ["Band gap: those U's give 0.85 eV (Quantum ESPRESSO, which checks it, gives 0.87 eV). It is direct. In plain PBEsol, on the same structure, there is no gap."]}, "run_times": {"this_calculation": ["Octopus, PBEsol ACBN0 self-consistent DFT+U ground state with a second run without U (8 atoms, 32 k-points, 40×34×40 real-space grid): 12 min on 16 vCPUs (AMD EPYC)."]}}